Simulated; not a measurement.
{"formula": "Mg3ZnTe4", "space_group": "P-43m", "property": "electronic permittivity and Born charges", "method": {"name": "HSE06 perturbation theory, with the ions held, on the structure from r²SCAN+rVV10", "program": "dft", "known_error": "In our tests of HSE06 on 19 crystals without moments, the electronic permittivity was typically 2% from the measured one, and at worst 35% too low."}, "notes": ["The indices and the reflectance, at normal incidence, hold well below the gap and above the vibrations, and the polarisability is by Clausius and Mossotti's relation.", "Tensors have x along a and y in the plane of a and b, and a Born tensor is that of the atom at its site's listed position, with a row for each direction of the field.", "The structure's stability wasn't tested in HSE06.", "The values leave out spin–orbit coupling.", "The remaining notes are on the crystal's structure and ground state.", "The gap in r²SCAN+rVV10 is typically 20 to 30% too narrow, by our tests.", "With spin–orbit coupling a gap in r²SCAN+rVV10 is usually too narrow, so it needn't be nearer the real one than the gap without."], "values": {"electronic_permittivity": 5.5, "refractive_index": 2.35, "principal_refractive_indices": [2.346, 2.346, 2.346], "birefringence": 0.0, "reflectance_below_the_gap": 0.162, "electronic_polarisability_Å3_per_formula_unit": 36.7, "electronic_permittivity_tensor": [[5.5, 0, 0], [0, 5.5, 0], [0, 0, 5.5]], "born_charges_e": [{"site": "Mg", "mean": 1.87, "tensor": [[1.57, 0, 0], [0, 2.02, 0], [0, 0, 2.02]]}, {"site": "Zn", "mean": 2.14}, {"site": "Te", "mean": -1.94, "tensor": [[-1.94, -0.12, -0.12], [-0.12, -1.94, -0.12], [-0.12, -0.12, -1.94]]}]}, "structure": {"cell": {"a": 6.352}, "sites": [["Mg", "3c", 0, 0.5, 0.5], ["Zn", "1a", 0, 0, 0], ["Te", "4e", 0.2421, 0.2421, 0.2421]], "relaxed_in": "r²SCAN+rVV10", "starting_structure": "a calculated one from the Alexandria database"}, "ground_state": {"method": "r²SCAN+rVV10", "program": "dft", "energy_above_hull_meV_per_atom": 15, "magnetic_order": "none"}, "run_times": {"this_property": ["HSE06 single point (8 atoms, 3×3×3 k-mesh): 13 s on 16 vCPUs (AMD EPYC).", "HSE06 DFPT permittivity and Born charges with their ground state (8 atoms, 3×3×3 k-mesh, 4×4×4 k-mesh for the field's response in a reduced basis, 2×2×2 k-mesh for the exact exchange in that response): 8.8 min on 16 vCPUs (AMD EPYC).", "Together these used 2.4 vCPU-hours."]}}